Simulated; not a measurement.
{"property": "hyperfine couplings of a paramagnetic defect, as ESR and ENDOR would see them", "host": "bulk hexagonal BN", "formula": "BN", "defect": "Mg on a site of B next to an interstitial H", "symbol": "Mg_B–H_i", "charge": -1, "spin_S": "1/2", "method": "Every coupling is calculated by DFT, and not measured, in the plane-wave PAW program VASP 6.6.1 (a patched build), with the tensors as in Szász, Hornos, Marsman and Gali (Phys. Rev. B 88, 075202). Each is under its method's name: the screened hybrid HSE06; DD-PBE0, an unscreened hybrid with a share of 1/ε∞ = 0.262 of exact exchange (with ε∞ from r²SCAN in our DFT code); the meta-GGA r²SCAN; or the GGA PBEsol. With less exact exchange a trapped carrier tends to spread further. The cell has 168 sites, on the measured lattice (Wyckoff, Crystal Structures, volume 1, 1963), with the Γ point alone, a cutoff of 405 eV and the PAW files B, H, Mg_pv and N. The starting structure and the spin came from an earlier search over sites, shapes and spins, in r²SCAN and HSE06 in our DFT code. HSE06 relaxed it at that spin, aiming at forces under 0.05 eV/Å. Each method was then made self-consistent at that one structure and spin, from HSE06's orbitals. The contact term includes VASP's perturbative term for the core's polarisation at B and N, which VASP finds with a GGA's potential in every method. It leaves out the frozen core's polarisation at Mg. The calculation is scalar-relativistic, with no spin–orbit coupling, and so has no g shift and no orbital term. It has no vibrations either. Nuclear spins, moments and abundances are from EasySpin's table, after Stone (IAEA INDC(NDS)-0658 and 0650).", "lab_check": "For nuclei other than transition-metal guests' own, the method passed its check against 73 measured couplings of 45 centres: HSE06's median error in a coupling's size was 7%, with 65 within 30%. DD-PBE0's was 7%, r²SCAN's 10% and PBEsol's 19%. HSE06's median error in 16 measured quadrupole couplings' sizes was 8%, and 58 of 71 centres had the point group of their source's model. Signs weren't checked, and many of the measured values were read from abstracts or from others' tables. Another 8 measured centres have no finished calculation.", "known_error": "In tests in HSE06 on a few centres, the largest coupling of the atom with the most spin changed by up to 7% in a cell twice as large (5 centres, in SiC, AlN, Si₃N₄ and HfO₂), by up to 3% with a higher cutoff and finer grids (9 centres), and by under 1% when relaxed further (10). In the first two of those tests, weaker couplings changed by up to 11% and 6%. All of those were at the Γ point. For five more centres in smaller cells of InGaZnO₄, In₂O₃ and ZnO, three of them at a mean-value point, the higher cutoff and finer grids changed none by over 4%. In narrower gaps the spin reaches further, and the errors are larger: for Se⁺ in Si, in PBEsol, 512 sites on a mesh changed the nearest Si's coupling by about 20%, and a weaker one by over a factor of two. Each PAW file was tested on a few small radicals or free ions, against all-electron X2C in PySCF in the same functional, with the coupling's operator by our own code. Each isotope below has VASP's error in a for the worst test with s-like spin, and for the worst with pure p or d spin, whose a comes from polarisation alone, where there was such a test. Those errors are percentages of the all-electron HSE06 value, and a positive one lies on the side away from zero. With p or d spin, much of r²SCAN's and PBEsol's difference from HSE06 in a is this error in the core's treatment, so b and the atoms' spins compare the functionals more fairly. The field gradients weren't tested in that way. Quadrupole couplings of B, Zn, Ga, Ge and In may be somewhat off. Searching 61 defects again, with three times the random moves, found a lower state at 7 of their 183 stable charges (4%).", "definitions": "Couplings are for H = S·A·I, with the state's whole spin S, and include the sign of the isotope's magnetic moment. The isotropic part a is the contact term. The axial part b is half of the dipolar principal value of largest size, so an axial tensor has a + 2b along its axis and a − b across it. At g = 2, 28.0 MHz splits a line by 1 mT. Vzz is the electric field gradient's principal value of largest size, and η is |Vxx − Vyy|/|Vzz|. In the methods other than HSE06, b and Vzz are from the principal values whose axes lie nearest to HSE06's. An atom's spin is the net spin, in electrons, of all the space that is nearer to it than to any other atom, so a vacancy's is shared among its neighbours. The parts by angular momentum are those within its PAW sphere, which misses much of a diffuse orbital and can take in some of a neighbour's. Places are in Å from the defect's middle. They and the axes are in the Cartesian frame of the primitive cell below. A small v is a vacancy.", "notes": ["In the search this charge was never the lowest, at any Fermi level in the gap, so it would be seen only out of equilibrium, as after light or irradiation."], "structure_in_HSE06": {"in_words": "One H lies between the sites, with 1 N at 1.02 Å. One Mg lies between the sites, with 4 N at 1.95 to 2.25 Å, 1 H at 2.07 Å and 1 B at 2.36 Å. A 3-fold site of B is empty, 1.07 Å from the H and 1.19 Å from the Mg. Those two atoms are 2.07 Å apart.", "atoms_as_element_x_y_z_spin": ["H 0.31 0.17 -0.97 0.00", "Mg -0.05 -0.03 1.07 0.18", "N 1.13 0.65 -0.62 0.03", "N -1.59 0.67 0.08 0.00", "N -0.21 -1.71 0.08 0.00", "B 1.02 0.60 3.07 0.40"]}, "spin_on_all_atoms_by_element": {"HSE06": {"B": 0.6, "H": 0.0, "Mg": 0.18, "N": 0.21}, "DD-PBE0": {"B": 0.6, "H": 0.0, "Mg": 0.18, "N": 0.21}, "r²SCAN": {"B": 0.62, "H": 0.0, "Mg": 0.17, "N": 0.2}, "PBEsol": {"B": 0.62, "H": 0.0, "Mg": 0.17, "N": 0.21}}, "isotopes": {"²⁵Mg": {"I": "5/2", "γ/2π_MHz/T": -2.608, "Q_barn": 0.199, "natural_abundance_percent": 10.0, "tests_on_radicals": {"with s-like spin": {"all_electron_a_in_HSE06_MHz": -177, "VASP's_error_percent": {"HSE06": 0, "r²SCAN": -6, "PBEsol": 0}}, "VASP's_error_in_b_in_HSE06_percent": 1}}, "¹H": {"I": "1/2", "γ/2π_MHz/T": 42.577, "natural_abundance_percent": 99.9885, "tests_on_radicals": {"with s-like spin": {"all_electron_a_in_HSE06_MHz": 1440, "VASP's_error_percent": {"HSE06": 0, "r²SCAN": 1, "PBEsol": 0}}}}, "¹¹B": {"I": "3/2", "γ/2π_MHz/T": 13.663, "Q_barn": 0.04059, "natural_abundance_percent": 80.1, "tests_on_radicals": {"with s-like spin": {"all_electron_a_in_HSE06_MHz": 375, "VASP's_error_percent": {"HSE06": 1, "r²SCAN": 2, "PBEsol": 4}}, "with pure p spin": {"all_electron_a_in_HSE06_MHz": -22.0, "VASP's_error_percent": {"HSE06": 99, "r²SCAN": -81, "PBEsol": 5}}, "VASP's_error_in_b_in_HSE06_percent": 2}}, "¹⁴N": {"I": "1", "γ/2π_MHz/T": 3.078, "Q_barn": 0.02044, "natural_abundance_percent": 99.632, "tests_on_radicals": {"with s-like spin": {"all_electron_a_in_HSE06_MHz": 127, "VASP's_error_percent": {"HSE06": 2, "r²SCAN": 13, "PBEsol": 5}}, "with pure p spin": {"all_electron_a_in_HSE06_MHz": 26.2, "VASP's_error_percent": {"HSE06": 6, "r²SCAN": 67, "PBEsol": 22}}, "VASP's_error_in_b_in_HSE06_percent": 3}}}, "about_the_shells": "No symmetry was imposed on the runs. The approximate point group has those of the crystal's operations that keep the nearby atoms within 0.07 Å (0.2 Å in a flexible network, if its bonds match), and the main spins and their couplings within 15%, in HSE06 or on a mesh if one was run. Spins and tensors are averaged over it, since the supercell and its k-point often have less symmetry than the defect. Where they split like nuclei by more than that, the group found is too low. A shell is the nuclei of one element that lie about as far from the defect's middle and whose principal values match within about 5% of the largest, by symmetry or by chance. Its values are their mean, and its place, neighbours and axis are those of one of them. Only the defect's own atoms, those with the most spin and the most strongly coupled are given, and none that lies nearly as close to the defect's image in the next cell. The values are for one frozen structure, whose spin can be gathered on fewer atoms than ESR finds. A real centre that hops or tunnels between like distortions shows their average, and one on another of the host's sites may differ.", "approximate_point_group": "Cs", "shells": [{"nucleus": "²⁵Mg", "count": 1, "role": "the defect's own", "place_Å": "-0.05 -0.03 1.07", "from_the_nearest_atom_with_the_most_spin_Å": 2.36, "neighbours": "4 N at 1.95 to 2.25 Å and 1 H at 2.07 Å", "spin_on_each_atom": {"HSE06": 0.181, "DD-PBE0": 0.182, "r²SCAN": 0.174, "PBEsol": 0.166}, "spin_in_its_sphere_in_HSE06": {"s": 0.024, "p": 0.025, "d": 0.007}, "isotropic_a_MHz": {"HSE06": -56.5, "DD-PBE0": -56.9, "r²SCAN": -52.8, "PBEsol": -54.1}, "axial_b_MHz": {"HSE06": -4.21, "DD-PBE0": -4.22, "r²SCAN": -4.29, "PBEsol": -3.75}, "principal_values_in_HSE06_MHz": [-64.9, -52.3, -52.3], "axis_of_b_in_HSE06": "0.72 0.42 0.56", "quadrupole_coupling_eQVzz/h_MHz": {"HSE06": 16.4, "DD-PBE0": 16.4, "r²SCAN": 16.5, "PBEsol": 15.8}, "η_in_HSE06": 0.87}, {"nucleus": "¹H", "count": 1, "role": "the defect's own", "place_Å": "0.30 0.17 -0.97", "from_the_nearest_atom_with_the_most_spin_Å": 4.12, "neighbours": "1 N at 1.02 Å and 1 Mg at 2.07 Å", "spin_on_each_atom": {"HSE06": 0.003, "DD-PBE0": 0.003, "r²SCAN": 0.004, "PBEsol": 0.004}, "isotropic_a_MHz": {"HSE06": -2.02, "DD-PBE0": -2.04, "r²SCAN": -2.36, "PBEsol": -1.57}, "axial_b_MHz": {"HSE06": 2.24, "DD-PBE0": 2.25, "r²SCAN": 2.25, "PBEsol": 2.12}, "principal_values_in_HSE06_MHz": [-5.5, -3.02, 2.46], "axis_of_b_in_HSE06": "0.33 0.19 0.92"}, {"nucleus": "¹¹B", "count": 1, "role": "the one with the most spin in HSE06", "place_Å": "1.02 0.60 3.07", "neighbours": "3 N at 1.48 to 1.51 Å", "spin_on_each_atom": {"HSE06": 0.405, "DD-PBE0": 0.406, "r²SCAN": 0.408, "PBEsol": 0.359}, "spin_in_its_sphere_in_HSE06": {"s": 0.023, "p": 0.184}, "isotropic_a_MHz": {"HSE06": 77.8, "DD-PBE0": 78.0, "r²SCAN": 104, "PBEsol": 63.0}, "core's_part_of_a_in_HSE06_MHz": -33.4, "axial_b_MHz": {"HSE06": 26.2, "DD-PBE0": 26.2, "r²SCAN": 27.0, "PBEsol": 23.2}, "principal_values_in_HSE06_MHz": [130, 51.7, 51.6], "axis_of_b_in_HSE06": "0.03 0.02 1.00", "quadrupole_coupling_eQVzz/h_MHz": {"HSE06": 0.97, "DD-PBE0": 0.97, "r²SCAN": 0.91, "PBEsol": 0.99}, "η_in_HSE06": 0.69}, {"nucleus": "¹⁴N", "count": 1, "place_Å": "-0.28 -0.15 3.30", "from_the_nearest_atom_with_the_most_spin_Å": 1.51, "neighbours": "3 B at 1.45 to 1.51 Å and 1 Mg at 2.25 Å", "spin_on_each_atom": {"HSE06": 0.047, "DD-PBE0": 0.047, "r²SCAN": 0.043, "PBEsol": 0.043}, "spin_in_its_sphere_in_HSE06": {"s": 0.006, "p": 0.017}, "isotropic_a_MHz": {"HSE06": 19.4, "DD-PBE0": 19.5, "r²SCAN": 21.4, "PBEsol": 17.3}, "core's_part_of_a_in_HSE06_MHz": -1.09, "axial_b_MHz": {"HSE06": 2.04, "DD-PBE0": 2.07, "r²SCAN": 2.03, "PBEsol": 1.75}, "principal_values_in_HSE06_MHz": [23.5, 17.5, 17.3], "axis_of_b_in_HSE06": "-0.45 -0.26 0.86", "quadrupole_coupling_eQVzz/h_MHz": {"HSE06": -0.55, "DD-PBE0": -0.55, "r²SCAN": -0.55, "PBEsol": -0.55}, "η_in_HSE06": 0.92}, {"nucleus": "¹⁴N", "count": 2, "place_Å": "2.27 -0.14 3.31", "from_the_nearest_atom_with_the_most_spin_Å": 1.48, "neighbours": "3 B at 1.43 to 1.48 Å", "spin_on_each_atom": {"HSE06": 0.046, "DD-PBE0": 0.046, "r²SCAN": 0.043, "PBEsol": 0.044}, "spin_in_its_sphere_in_HSE06": {"s": 0.003, "p": 0.017}, "isotropic_a_MHz": {"HSE06": 10.1, "DD-PBE0": 10.2, "r²SCAN": 12.5, "PBEsol": 8.73}, "core's_part_of_a_in_HSE06_MHz": -1.23, "axial_b_MHz": {"HSE06": 1.94, "DD-PBE0": 1.96, "r²SCAN": 2.0, "PBEsol": 1.73}, "principal_values_in_HSE06_MHz": [14.0, 8.27, 8.05], "axis_of_b_in_HSE06": "0.28 -0.12 0.95", "quadrupole_coupling_eQVzz/h_MHz": {"HSE06": -0.49, "DD-PBE0": -0.5, "r²SCAN": -0.49, "PBEsol": -0.46}, "η_in_HSE06": 0.67}, {"nucleus": "¹⁴N", "count": 1, "place_Å": "1.13 0.65 -0.62", "from_the_nearest_atom_with_the_most_spin_Å": 3.69, "neighbours": "1 H at 1.02 Å, 2 B at 1.44 Å and 1 Mg at 2.17 Å", "spin_on_each_atom": {"HSE06": 0.028, "DD-PBE0": 0.028, "r²SCAN": 0.029, "PBEsol": 0.026}, "spin_in_its_sphere_in_HSE06": {"s": 0.003, "p": 0.016}, "isotropic_a_MHz": {"HSE06": 8.4, "DD-PBE0": 8.45, "r²SCAN": 9.37, "PBEsol": 8.32}, "core's_part_of_a_in_HSE06_MHz": -1.21, "axial_b_MHz": {"HSE06": 1.49, "DD-PBE0": 1.51, "r²SCAN": 1.6, "PBEsol": 1.34}, "principal_values_in_HSE06_MHz": [11.4, 6.91, 6.9], "axis_of_b_in_HSE06": "-0.12 -0.07 0.99", "quadrupole_coupling_eQVzz/h_MHz": {"HSE06": -1.57, "DD-PBE0": -1.58, "r²SCAN": -1.59, "PBEsol": -1.32}, "η_in_HSE06": 0.78}, {"nucleus": "¹⁴N", "count": 2, "place_Å": "-0.21 -1.71 0.08", "from_the_nearest_atom_with_the_most_spin_Å": 3.97, "neighbours": "2 B at 1.39 to 1.40 Å and 1 Mg at 1.95 Å", "spin_on_each_atom": {"HSE06": 0.002, "DD-PBE0": 0.002, "r²SCAN": 0.002, "PBEsol": 0.002}, "spin_in_its_sphere_in_HSE06": {"p": 0.001}, "isotropic_a_MHz": {"HSE06": 0.86, "DD-PBE0": 0.88, "r²SCAN": 0.83, "PBEsol": 0.88}, "core's_part_of_a_in_HSE06_MHz": -0.05, "axial_b_MHz": {"HSE06": 0.18, "DD-PBE0": 0.19, "r²SCAN": 0.19, "PBEsol": 0.17}, "principal_values_in_HSE06_MHz": [1.23, 0.69, 0.67], "axis_of_b_in_HSE06": "0.41 0.66 0.63", "quadrupole_coupling_eQVzz/h_MHz": {"HSE06": -2.82, "DD-PBE0": -2.83, "r²SCAN": -2.87, "PBEsol": -2.73}, "η_in_HSE06": 0.44}, {"nucleus": "¹⁴N", "count": 2, "place_Å": "2.27 -1.59 -0.25", "from_the_nearest_atom_with_the_most_spin_Å": 4.17, "neighbours": "3 B at 1.44 to 1.49 Å", "spin_on_each_atom": {"HSE06": 0.002, "DD-PBE0": 0.002, "r²SCAN": 0.002, "PBEsol": 0.002}, "isotropic_a_MHz": {"HSE06": 0.75, "DD-PBE0": 0.75, "r²SCAN": 0.79, "PBEsol": 0.92}, "core's_part_of_a_in_HSE06_MHz": -0.02, "axial_b_MHz": {"HSE06": 0.14, "DD-PBE0": 0.14, "r²SCAN": 0.16, "PBEsol": 0.12}, "principal_values_in_HSE06_MHz": [1.03, 0.61, 0.61], "axis_of_b_in_HSE06": "-0.37 0.67 0.65", "quadrupole_coupling_eQVzz/h_MHz": {"HSE06": 0.46, "DD-PBE0": 0.46, "r²SCAN": 0.44, "PBEsol": 0.41}, "η_in_HSE06": 0.7}], "agreement_between_methods": {"about": "Each is against HSE06. The overlap is 1 − Σ|s − s′|/Σ(|s| + |s′|) over all atoms, and is 1 where their spins are the same. The counts and the mean are over the shells above that have a principal value of 5 MHz or more in HSE06, and the mean is of the changes' sizes, in the principal value whose axis lies nearest to that of HSE06's largest. DD-PBE0 has nearly HSE06's share of exact exchange in this host, so their agreement is little test.", "DD-PBE0": {"overlap_of_the_atoms'_spins": 1.0, "shells_with_the_same_sign_of_a": "6 of 6", "same_strongest_shell": true, "mean_change_in_the_largest_principal_value_percent": 1}, "r²SCAN": {"overlap_of_the_atoms'_spins": 0.98, "shells_with_the_same_sign_of_a": "6 of 6", "same_strongest_shell": true, "mean_change_in_the_largest_principal_value_percent": 12}, "PBEsol": {"overlap_of_the_atoms'_spins": 0.93, "shells_with_the_same_sign_of_a": "6 of 6", "same_strongest_shell": true, "mean_change_in_the_largest_principal_value_percent": 10}}, "host_crystal": {"space_group": "P6_3/mmc", "primitive_cell_Å": ["2.5040 0.0000 0.0000", "-1.2520 2.1685 0.0000", "0.0000 0.0000 6.6610"], "supercell_matrix": [[-2, 3, -1], [-2, 3, 1], [5, 3, -1]], "nearest_image_Å": 12.8}, "run_times": ["a rough start in PBEsol or PBEsol+U, an HSE06 relaxation, and the couplings in HSE06 and then in the three other methods, in VASP (169 atoms): 1,960 s on 16 vCPUs (AMD EPYC)."]}